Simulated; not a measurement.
{"step": "Ti(CH3CH(CH3)O)3(NH2)* + H* → Ti(CH3CH(CH3)O)2(NH2)* + CH3CH(CH3)OH*", "face": "TiN(100)", "about": "Part of a network of reactions for the thermal atomic layer deposition of TiN on itself. The slab was cut from the crystal at rev-vdW-DF2's lattice (a = 4.230 Å), and is 6.4 Å thick, with its lowest 50% of atoms held and N and Ti outermost. In rev-vdW-DF2 it had the lowest surface energy of 6 endings with the film's own formula, of 6 low-index faces that aren't polar, each in its smallest cell. In rev-vdW-DF2's tests of this slab with Cl, CO and an adatom, a finer k-mesh than the energies' moved an energy of adsorption by up to 0.03 eV (1.4%), a wider cell (where the site was the same) by 0.010 eV (0.5%), and more held layers by 0.12 eV (6.2%), where the percentages are of those energies' mean size. Its low work function can bring the program's warning of density in the vacuum, but 7.5 Å more vacuum moved the energies of NH₃, NH₂ and Br by under 0.001 eV (0.1% of their binding). Vibrations are taken on a rigid slab, so by the reduced mass the stretch of a bond to one of its N, other than H's, can be a quarter or more too low.", "method": "Plane-wave PAW DFT in our DFT code. rev-vdW-DF2 made the structures and vibrations, from starts that learned potentials proposed, and r²SCAN+rVV10, optB88-vdW and RPBE are single points on those structures. optB88-vdW is close kin to rev-vdW-DF2, so their agreement shows little, and RPBE has no dispersion, so it binds large fragments too weakly. A star marks what is adsorbed. Each fragment is alone in its cell on a clean face, where a film that grows is crowded and rough. Energies are electronic, with no zero-point energy unless they say so. The slab is Ti60N60, with its lowest 60 atoms held, in a cell of 1.34 nm² by 25 Å, with a dipole correction. Its k-mesh is 2×2 shifted for structures and 2×2 shifted for energies, which are extrapolated from a Gaussian smearing of 0.2 eV. Each energy had a search for lower electronic states. rev-vdW-DF2's also tested for a magnet, and the other methods have spin only where it found one. Wavenumbers are with the slab held still, so by the reduced mass the stretch of a bond to one of its atoms is too low, by up to about half where that atom is much the lighter. Reactants and products are each at their lowest found, and apart, from runs that aren't among those timed here. Atoms count as bonded within 1.22 times the sum of their covalent radii plus 0.1 Å, and hollows of different stacking aren't told apart.", "search": "The learned potential PET-MAD began 18 scans and 40 guesses with the bonds half made, and refined the lowest. Another learned potential climbed from 32 copies of the lowest tops. DFT tried 3 of the lowest paths, and a lower one may exist. Moves between sites and conformers are taken to be faster than the step. One calculator jumped between all these structures, which is the likely cause of any warning on its trajectory's energy.", "known_errors": ["Against 15 barriers of small molecules on Ru, Rh, Ir and NiAl, derived from measurements (three are those of functionals that match molecular beams, one of them RPBE), the mean absolute error was 0.41 eV (46% of the mean size) in rev-vdW-DF2, 0.50 (55%) in r²SCAN+rVV10, 0.35 (39%) in optB88-vdW and 0.16 (18%) in RPBE. On average rev-vdW-DF2 put the 7 from the gas 0.56 eV (77%) too low, the 5 splittings on the surface 0.29 eV (31%) too low and the 3 recombinations 0.28 eV (22%) too high. In rev-vdW-DF2, 29 differences between them of over 0.2 eV (0.87 on average) were 58% off, and 86% had the right sign. So rev-vdW-DF2 missed our pass mark (0.2 eV and 25%, with differences under 50% off and 85% right in sign). RPBE met it. Trends between faces are barely tested. No measured case had a halogen, a precursor or a large ligand, or was on Mo or a silicide.", "In all 26 whole reactions that were checked against tabulated enthalpies (of metal halides, carbonyls and RuO₄), all four methods put the way from the gaseous precursor to the film too far uphill, by a mean 1.6 to 1.9 eV a molecule (47% to 57% of the mean size). Their spread doesn't show this error, and how it's shared among the steps is unknown.", "A random 162 steps were searched again on PET-MAD alone, about three times as hard and from another seed. In rev-vdW-DF2 its top was over 0.1 eV lower (about 14% of a typical barrier) in 24, and that much higher in 11. Only 10 of the lower ones were converged saddles that lead to the products, and those were at most 0.5 eV lower.", "As a test of the program alone, VASP made r²SCAN+rVV10 single points on the same structures for 1099 steps of smaller fragments without spin. Its barriers differed from our DFT code's by a mean 0.004 eV (0.6% of their mean size), and by at most 0.03."], "outcome": "The top is a saddle that was converged on DFT's forces, with a negative curvature along its mode. DFT relaxations from its two sides gave the structures before and after it. Those could stop at 0.05 eV/Å, so either may be a shelf and no true minimum. It's the highest point of a path of several stages, not all of which DFT followed.", "top_above_the_reactants_eV": {"rev-vdW-DF2": 1.85, "r²SCAN+rVV10": 2.21, "optB88-vdW": 1.98, "RPBE": 1.49, "range": "0.72 eV, 38% of their mean size (0.36 eV without RPBE)"}, "reaction_energy_eV": {"rev-vdW-DF2": 1.58, "r²SCAN+rVV10": 1.89, "optB88-vdW": 1.79, "RPBE": 0.92, "range": "0.97 eV, 63% of their mean size (0.31 eV without RPBE)", "signs": "agree"}, "rates": {"about": "By transition-state theory, at kT/h over the highest in free energy of the top and the two sides, with no tunnelling, diffusion or count of equivalent paths. Where two fragments meet, a constant is per site, and is to be multiplied by both coverages. The adsorbate's atoms vibrate harmonically on a rigid slab, with imaginary modes and those under 50 cm⁻¹ raised to that, which understates the entropy of what is loosely bound.", "°C": [200, 300, 400], "forward": {"rev-vdW-DF2_zero_point_change_to_the_top_eV": 0.11, "rev-vdW-DF2_prefactor_over_the_top_at_300_°C_per_s": "1.2e+14", "log10_rate_constant_per_s": {"rev-vdW-DF2": [-6.9, -3.2, -0.6], "r²SCAN+rVV10": [-10.7, -6.4, -3.3], "optB88-vdW": [-8.3, -4.4, -1.6], "RPBE": [-3.0, 0.0, 2.1], "range": [7.7, 6.4, 5.4], "range_without_RPBE": [3.8, 3.2, 2.7]}}, "backward": {"rev-vdW-DF2_zero_point_change_to_the_top_eV": -0.03, "rev-vdW-DF2_prefactor_over_the_top_at_300_°C_per_s": "1.4e+12", "log10_rate_constant_per_s": {"rev-vdW-DF2": [9.5, 10.0, 10.3], "r²SCAN+rVV10": [9.0, 9.5, 9.9], "optB88-vdW": [10.3, 10.7, 10.9], "RPBE": [6.4, 7.4, 8.1], "range": [3.9, 3.3, 2.8], "range_without_RPBE": [1.3, 1.2, 1.0]}}}, "in_rev-vdW-DF2": {"apart": {"Ti(CH3CH(CH3)O)3(NH2)*": "Ti to 1 N and 4 Ti; O to 1 Ti (×3); N to 1 Ti", "H*": "H to 1 Ti", "Ti(CH3CH(CH3)O)2(NH2)*": "Ti to 1 N and 4 Ti; O to 1 Ti (×2); N to 1 Ti", "CH3CH(CH3)OH*": "O to 1 Ti"}, "along_the_path": {"before": {"eV_against_the_top_on_the_structures_mesh": -0.67, "parting_Ti1–O34_Å": 2.28, "forming_O34–H38_Å": 0.99, "bonded": "Ti to 1 N and 4 Ti; O to 1 Ti (×3); N to 1 Ti"}, "top": {"eV_against_the_top_on_the_structures_mesh": 0.0, "parting_Ti1–O34_Å": 3.7, "forming_O34–H38_Å": 0.99, "bonded": "Ti to 1 N and 4 Ti; O to 1 Ti (×2); N to 1 Ti"}, "after": {"eV_against_the_top_on_the_structures_mesh": -0.33, "parting_Ti1–O34_Å": 4.63, "forming_O34–H38_Å": 0.99, "bonded": "Ti to 1 N and 4 Ti; O to 1 Ti (×3); N to 1 Ti"}}, "at_the_top": {"bonds_to_the_slab_Å": {"Ti1–N(s)": [1.92], "Ti1–Ti(s)": [2.67, 2.94, 2.97, 3.33], "O12–Ti(s)": [2.16], "O23–Ti(s)": [2.29], "N35–Ti(s)": [2.29]}, "own_bonds_Å": {"C2–C6": 1.53, "C6–C8": 1.53, "Ti1–O12": 1.9, "C6–O12": 1.43, "C13–C17": 1.53, "C17–C19": 1.53, "Ti1–O23": 1.97, "C17–O23": 1.44, "C24–C28": 1.52, "C28–C30": 1.52, "C28–O34": 1.44, "Ti1–N35": 2.05}, "bader_charge_e": -0.33, "bader_charges_e": {"Ti1": 1.73, "C2": 0.02, "C6": 0.53, "C8": 0.01, "O12": -1.16, "C13": 0.01, "C17": 0.5, "C19": 0.01, "O23": -1.19, "C24": 0.02, "C28": 0.49, "C30": 0.03, "O34": -1.12, "N35": -1.28}, "work_function_eV": {"clean": 3.18, "with_it": 2.31}, "d_band_centre_of_the_bonded_atoms_when_clean_eV": 0.79, "largest_move_of_a_slab_atom_Å": 0.16, "wavenumbers_cm-1": "109i 31 43 54 56 66 76 82 90 96 111 120 125 135 137 157 170 178 198 216 234 241 260 262 268 276 296 343 353 358 403 409 427 444 461 489 502 514 539 561 577 592 656 801 815 822 881 893 896 909 914 920 925 927 932 1077 1086 1095 1107 1112 1114 1138 1147 1151 1244 1298 1310 1311 1316 1320 1328 1330 1334 1348 1351 1356 1364 1410 1414 1420 1424 1433 1435 1437 1438 1441 1444 1455 1457 1477 2835 2842 2859 2910 2913 2923 2928 2931 2932 2976 2980 2986 2992 2997 2997 3006 3008 3013 3015 3016 3023 3349 3372 3436", "structure_Å": "Ti1 0.00 0.00 1.92; C2 0.49 3.87 3.07; H3 -0.59 3.66 3.00; H4 0.81 4.45 2.18; H5 0.67 4.51 3.94; C6 1.28 2.56 3.18; H7 2.36 2.79 3.04; C8 1.07 1.90 4.53; H9 1.40 2.56 5.35; H10 0.00 1.67 4.69; H11 1.64 0.96 4.60; O12 0.91 1.66 2.14; C13 3.47 -0.82 3.16; H14 4.05 -0.83 4.09; H15 3.22 0.22 2.90; H16 4.12 -1.23 2.36; C17 2.22 -1.68 3.30; H18 1.70 -1.39 4.24; C19 2.57 -3.17 3.39; H20 1.67 -3.79 3.49; H21 3.22 -3.35 4.25; H22 3.11 -3.47 2.48; O23 1.30 -1.45 2.22; C24 -1.24 -2.75 4.63; H25 -0.78 -1.76 4.41; H26 -2.04 -2.58 5.37; H27 -0.47 -3.40 5.08; C28 -1.80 -3.38 3.37; H29 -2.56 -2.70 2.93; C30 -2.45 -4.73 3.62; H31 -3.31 -4.62 4.30; H32 -2.80 -5.16 2.67; H33 -1.72 -5.43 4.07; O34 -0.76 -3.59 2.38; N35 -1.93 0.58 2.25; H36 -2.11 1.45 2.76; H37 -2.70 -0.06 2.46; H38 -0.07 -2.89 2.41; Ti(s) 0.92 1.59 -0.02; Ti(s) 1.66 -1.44 -0.04; Ti(s) -2.10 0.81 -0.02; Ti(s) -1.36 -2.23 -0.15; N(s) -0.21 -0.32 0.04"}}, "notes": ["Whatever has over nine atoms other than H is in a wider cell than the rest. Each energy is taken against its own cell's clean slab."], "run_times": ["a search for a fragment's poses with the learned potential PET-MAD (157 atoms): 1,625 s on 16 vCPUs (Intel Xeon).", "a search for a step's saddles with the learned potential PET-MAD (158 atoms): 3,657 s on 16 vCPUs (AMD EPYC).", "rev-vdW-DF2 search for a saddle and its ends in our DFT code, with the learned potential PET-MAD choosing the steps (158 atoms): 2,350 s on 16 vCPUs (Intel Xeon).", "rev-vdW-DF2 relaxation of a slab in our DFT code (120 atoms): 53 s on 16 vCPUs (AMD EPYC).", "rev-vdW-DF2 single point on a slab in our DFT code, with a search for lower electronic states, 3 runs (120 to 158 atoms): 85 to 2,592 s each on 16 vCPUs (AMD EPYC, Intel Xeon).", "r²SCAN+rVV10 single point on a slab in our DFT code, with a search for lower electronic states, 2 runs (120 to 158 atoms): 244 to 297 s each on 16 vCPUs (AMD EPYC, Intel Xeon).", "optB88-vdW single point on a slab in our DFT code, with a search for lower electronic states, 2 runs (120 to 158 atoms): 63 to 89 s each on 16 vCPUs (AMD EPYC, Intel Xeon).", "RPBE single point on a slab in our DFT code, with a search for lower electronic states, 2 runs (120 to 158 atoms): 45 to 50 s each on 16 vCPUs (AMD EPYC, Intel Xeon).", "searches for saddles and their ends with a learned potential, and not DFT (158 atoms): 41 s on one shared H100.", "rev-vdW-DF2 force constants of an adsorbate by finite differences in our DFT code, 7 runs (158 atoms): 659 to 2,869 s each on 16 vCPUs (AMD EPYC, Intel Xeon)."]}